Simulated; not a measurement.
{"formula": "NaLiGe2F6", "space_group": "C2/c", "property": "effective masses", "method": {"name": "r²SCAN without spin–orbit coupling or phonons, as the bare bands' conductivity masses, averaged over each edge's carriers at 300 K", "program": "The DFT code and BoltzTraP2 26.3.1", "known_error": "We have no test on bands as narrow as its holes', whose masses depend strongly on the functional, and whose real carriers often hop as small polarons, while in our tests the electrons' masses of 12 semiconductors were 8% off HSE06's."}, "notes": ["A carrier's mass is the harmonic mean over directions.", "The distance to the next band is the least at one k-point, among the states within 0.1 eV of the edge.", "Coordinates of k are in the reciprocal axes of the conventional cell.", "The remaining notes are on the crystal's structure and ground state.", "The gap of a halide in r²SCAN is typically 25 to 35% too narrow, by our tests."], "structure": {"cell": {"a": 9.868, "b": 10.152, "c": 7.144, "beta": 118.2}, "sites": [["Na", "4e", 0, 0.054, 0.25], ["Li", "4e", 0, 0.7499, 0.25], ["Ge", "8f", 0.1802, 0.3718, 0.2575], ["F", "8f", 0.1034, 0.1229, 0.6582], ["F", "8f", 0.1319, 0.3489, 0.9781], ["F", "8f", 0.1859, 0.1913, 0.2931]], "relaxed_in": "r²SCAN", "starting_structure": "a calculated one from the Alexandria database"}, "values": {"electron_mass_mₑ": 1.4, "electron_masses_by_direction_mₑ": {"at 14° from a": 0.64, "along b": 2.5, "at 14° from the normal to the ab plane": 6.0}, "electron_density_of_states_mass_mₑ": 2.0, "effective_density_of_conduction_states_at_300_K_per_cm3": 7e+19, "conduction_bottom_at": "zone-boundary point k = (0, 1, 0)", "distance_to_the_next_conduction_band_eV": 0.09, "hole_mass_mₑ": 3.8, "hole_masses_by_direction_mₑ": {"at 9° from a": 2.1, "along b": 6.1, "at 9° from the normal to the ab plane": 6.5}, "hole_density_of_states_mass_mₑ": 5.6, "effective_density_of_valence_states_at_300_K_per_cm3": 3.4e+20, "valence_top_at": "near k = (0, 0.33, 0)", "distance_to_the_next_valence_band_eV": 0.0}, "ground_state": {"method": "r²SCAN", "program": "dft", "energy_above_hull_meV_per_atom": 102, "magnetic_order": "none"}, "run_times": {"this_property": ["r²SCAN single point with band energies, 5 runs (20 atoms, 36 k-points): from 9 s (bands at 259 k-points) to 20 s (bands at 285 k-points) on 16 vCPUs, summing to 73 s.", "r²SCAN single point with band energies (20 atoms, 36 k-points, bands at 12 k-points): 12 s on 4 vCPUs (Intel Xeon).", "BoltzTraP2, band interpolation and Boltzmann transport (20 atoms, 4 bands, 574 irreducible k-points): 21 s on 4 vCPUs (Intel Xeon).", "Together these used 22 vCPU-minutes."]}}